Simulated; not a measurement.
{"formula": "Sr2GeO4", "space_group": "P2_1/c", "property": "phonon spectrum", "method": {"name": "harmonic phonons by finite displacements in r²SCAN", "program": "The DFT code for the forces and phonopy 4.13 for the interpolation, with our own scripts for the force constants and sums", "known_error": "In our tests of r²SCAN on insulators without moments, the highest optical frequency at Γ, without any longitudinal shift, was typically 1.3% from the measured one (91 crystals) and the entropy at 298 K 1.2% (62), with nine in ten within about 6 and 4%, but one soft polar mode was 30% too low."}, "notes": ["The force constants are from frozen waves at 8 distinct wavevectors, on a superlattice that is at least 11 Å across.", "The LO–TO splitting is from Born charges and ε∞ found by perturbation theory with r²SCAN.", "The optical frequencies at Γ are without the shift of the longitudinal modes.", "The sums over the modes are given whether or not the crystal survives to each temperature, and leave out anharmonicity and thermal expansion.", "An instability between the calculated wavevectors could be missed, as could a weak one to a uniform strain.", "The Debye temperature is that of a Debye spectrum with the same mean frequency, and can lie far from the usual one, which rests on the sound waves.", "The dispersion's lines are in the reciprocal axes of the conventional cell, and run from Γ up to the wave that doubles the primitive cell. A point with * is interpolated, which is least sure for the lowest branches, and can make a real mode imaginary. At ζ = 0 the longitudinal modes have their shift for that direction.", "Wavevectors q are in the reciprocal axes of the conventional cell.", "The remaining notes are on the crystal's structure and ground state.", "The gap in r²SCAN is typically 20 to 30% too narrow, by our tests."], "structure": {"cell": {"a": 5.843, "b": 7.218, "c": 11.095, "beta": 116.92}, "sites": [["Sr", "4e", 0.0193, 0.0028, 0.3002], ["Sr", "4e", 0.2994, 0.6535, 0.571], ["Ge", "4e", 0.347, 0.217, 0.5821], ["O", "4e", 0.1437, 0.1693, 0.1379], ["O", "4e", 0.2653, 0.1709, 0.9253], ["O", "4e", 0.2754, 0.5176, 0.061], ["O", "4e", 0.3268, 0.7472, 0.3081]], "relaxed_in": "r²SCAN", "starting_structure": "a calculated one from the Materials Project"}, "values": {"has_imaginary_modes": false, "highest_frequency_cm-1": 841, "optical_frequencies_at_gamma_cm-1": [66, 72, 75, 84, 93, 98, 103, 105, 108, 109, 113, 114, 123, 124, 127, 128, 133, 134, 136, 137, 141, 147, 152, 158, 163, 165, 168, 177, 182, 182, 183, 190, 190, 192, 198, 200, 205, 208, 209, 212, 217, 227, 233, 237, 241, 293, 293, 309, 315, 325, 334, 342, 343, 343, 346, 363, 363, 370, 391, 394, 396, 397, 398, 412, 421, 668, 682, 683, 701, 709, 711, 717, 723, 739, 745, 756, 760, 780, 782, 793, 800], "highest_longitudinal_frequency_at_gamma_cm-1": 841, "frequencies_at_zone_boundary_cm-1": {"q = (0, 0, 1/2)": [41, 41, 46, 46, 82, 82, 95, 95, 100, 100, 108, 108, 110, 110, 118, 118, 120, 120, 130, 130, 134, 134, 142, 142, 145, 145, 157, 157, 166, 166, 175, 175, 189, 189, 191, 191, 205, 205, 208, 208, 211, 211, 223, 223, 230, 230, 239, 239, 300, 300, 306, 306, 331, 331, 342, 342, 352, 352, 374, 374, 383, 383, 393, 393, 407, 407, 426, 426, 675, 675, 701, 701, 713, 713, 725, 725, 749, 749, 766, 766, 781, 781, 797, 797], "q = (1/2, 0, 0)": [53, 56, 60, 75, 76, 84, 88, 91, 92, 96, 97, 99, 100, 107, 109, 114, 118, 124, 124, 125, 130, 136, 142, 146, 149, 154, 157, 162, 174, 175, 181, 189, 189, 191, 192, 196, 200, 205, 205, 207, 211, 218, 222, 222, 227, 241, 241, 248, 282, 288, 299, 300, 318, 322, 331, 346, 368, 369, 370, 372, 391, 395, 395, 399, 405, 419, 421, 425, 670, 683, 685, 691, 726, 727, 732, 735, 735, 742, 761, 777, 785, 788, 790, 800], "q = (0, 1/2, 0)": [60, 60, 66, 66, 72, 72, 98, 98, 103, 103, 112, 112, 113, 113, 127, 127, 130, 130, 132, 132, 145, 145, 152, 152, 155, 155, 164, 164, 176, 176, 180, 180, 181, 181, 189, 189, 191, 191, 200, 200, 209, 209, 211, 211, 227, 227, 250, 250, 297, 297, 308, 308, 326, 326, 344, 344, 352, 352, 365, 365, 374, 374, 389, 389, 412, 412, 425, 425, 672, 672, 698, 698, 710, 710, 720, 720, 746, 746, 758, 758, 786, 786, 827, 827], "q = (1/2, 0, 1/2)": [61, 61, 68, 68, 74, 74, 87, 87, 88, 88, 98, 98, 106, 106, 113, 113, 124, 124, 134, 134, 137, 137, 140, 140, 161, 161, 168, 168, 168, 168, 172, 172, 190, 190, 193, 193, 200, 200, 207, 207, 209, 209, 216, 216, 239, 239, 246, 246, 282, 282, 306, 306, 315, 315, 351, 351, 360, 360, 373, 373, 393, 393, 396, 396, 414, 414, 420, 420, 677, 677, 688, 688, 726, 726, 735, 735, 735, 735, 772, 772, 787, 787, 793, 793], "q = (1/2, 1/2, 0)": [63, 63, 78, 78, 90, 90, 93, 93, 96, 96, 102, 102, 112, 112, 122, 122, 125, 125, 132, 132, 144, 144, 154, 154, 157, 157, 164, 164, 175, 175, 183, 183, 184, 184, 191, 191, 192, 192, 196, 196, 213, 213, 226, 226, 229, 229, 249, 249, 292, 292, 307, 307, 319, 319, 347, 347, 357, 357, 365, 365, 372, 372, 396, 396, 410, 410, 428, 428, 674, 674, 690, 690, 723, 723, 734, 734, 743, 743, 758, 758, 799, 799, 801, 801], "q = (0, 1/2, 1/2)": [71, 71, 71, 71, 83, 83, 84, 84, 106, 106, 109, 109, 121, 121, 125, 125, 130, 130, 133, 133, 140, 140, 146, 146, 157, 157, 164, 164, 171, 171, 177, 177, 183, 183, 187, 187, 197, 197, 198, 198, 205, 205, 221, 221, 225, 225, 247, 247, 301, 301, 306, 306, 332, 332, 338, 338, 354, 354, 362, 362, 377, 377, 385, 385, 419, 419, 421, 421, 676, 676, 698, 698, 713, 713, 715, 715, 749, 749, 756, 756, 787, 787, 823, 823], "q = (1/2, 1/2, 1/2)": [75, 75, 78, 78, 82, 82, 84, 84, 95, 95, 110, 110, 113, 113, 120, 120, 131, 131, 134, 134, 148, 148, 152, 152, 162, 162, 167, 167, 171, 171, 171, 171, 182, 182, 189, 189, 191, 191, 202, 202, 216, 216, 226, 226, 226, 226, 248, 248, 293, 293, 309, 309, 322, 322, 342, 342, 354, 354, 358, 358, 388, 388, 389, 389, 412, 412, 426, 426, 676, 676, 688, 688, 724, 724, 732, 732, 749, 749, 754, 754, 800, 800, 800, 800]}, "dispersion_cm-1": {"(ζ, 0, 0)": {"ζ = 0": [0, 0, 0, 66, 72, 76, 84, 93, 98, 103, 105, 108, 109, 113, 114, 123, 123, 127, 128, 133, 134, 136, 137, 147, 151, 155, 158, 165, 166, 168, 177, 182, 182, 190, 190, 192, 198, 200, 203, 205, 208, 209, 217, 227, 233, 237, 241, 244, 293, 295, 309, 315, 325, 335, 342, 343, 346, 347, 363, 370, 391, 394, 396, 396, 398, 412, 421, 427, 668, 682, 683, 701, 711, 717, 723, 732, 745, 756, 760, 780, 781, 782, 793, 806], "ζ = 1/4*": [42, 42, 70, 73, 76, 76, 87, 94, 96, 96, 103, 106, 106, 110, 110, 113, 116, 125, 127, 128, 134, 135, 140, 149, 150, 155, 158, 162, 170, 171, 173, 180, 183, 189, 193, 198, 198, 199, 203, 207, 210, 211, 225, 228, 232, 238, 240, 242, 288, 294, 303, 307, 323, 326, 333, 342, 356, 360, 368, 377, 386, 396, 397, 401, 408, 409, 417, 429, 669, 682, 684, 700, 715, 717, 732, 733, 740, 749, 759, 778, 783, 785, 792, 803], "ζ = 1/2": [53, 56, 60, 75, 76, 84, 88, 91, 92, 96, 97, 99, 100, 107, 109, 114, 118, 124, 124, 125, 130, 136, 142, 146, 149, 154, 157, 162, 174, 175, 181, 189, 189, 191, 192, 196, 200, 205, 205, 207, 211, 218, 222, 222, 227, 241, 241, 248, 282, 288, 299, 300, 318, 322, 331, 346, 368, 369, 370, 372, 391, 395, 395, 399, 405, 419, 421, 425, 670, 683, 685, 691, 726, 727, 732, 735, 735, 742, 761, 777, 785, 788, 790, 800]}, "(0, ζ, 0)": {"ζ = 0": [0, 0, 0, 66, 72, 75, 84, 93, 98, 103, 108, 108, 109, 113, 114, 123, 123, 127, 128, 133, 134, 137, 137, 141, 148, 151, 158, 163, 166, 168, 177, 182, 182, 183, 190, 192, 198, 200, 205, 208, 208, 212, 217, 227, 233, 237, 241, 256, 293, 293, 309, 316, 325, 334, 342, 343, 343, 352, 363, 370, 391, 394, 396, 397, 398, 407, 421, 431, 668, 682, 683, 701, 709, 711, 717, 739, 739, 745, 760, 763, 780, 782, 800, 841], "ζ = 1/4*": [31, 35, 67, 68, 70, 85, 88, 95, 98, 101, 105, 108, 109, 118, 120, 125, 125, 127, 129, 132, 140, 142, 143, 152, 155, 156, 158, 162, 162, 174, 177, 177, 180, 185, 185, 189, 193, 199, 203, 205, 206, 211, 220, 224, 231, 242, 244, 246, 293, 296, 312, 314, 318, 332, 337, 344, 351, 358, 366, 369, 374, 383, 391, 393, 411, 411, 418, 431, 669, 676, 691, 700, 709, 711, 716, 730, 742, 747, 758, 761, 783, 785, 810, 838], "ζ = 1/2": [60, 60, 66, 66, 72, 72, 98, 98, 103, 103, 112, 112, 113, 113, 127, 127, 130, 130, 132, 132, 145, 145, 152, 152, 155, 155, 164, 164, 176, 176, 180, 180, 181, 181, 189, 189, 191, 191, 200, 200, 209, 209, 211, 211, 227, 227, 250, 250, 297, 297, 308, 308, 326, 326, 344, 344, 352, 352, 365, 365, 374, 374, 389, 389, 412, 412, 425, 425, 672, 672, 698, 698, 710, 710, 720, 720, 746, 746, 758, 758, 786, 786, 827, 827]}, "(0, 0, ζ)": {"ζ = 0": [0, 0, 0, 66, 72, 75, 84, 93, 98, 103, 105, 108, 109, 113, 114, 123, 127, 128, 131, 134, 136, 137, 140, 142, 147, 158, 158, 163, 165, 168, 177, 182, 182, 187, 190, 190, 198, 200, 205, 208, 208, 209, 217, 225, 233, 237, 241, 241, 293, 293, 309, 315, 325, 339, 342, 343, 346, 357, 363, 370, 391, 392, 394, 396, 398, 412, 421, 425, 668, 682, 701, 701, 711, 717, 723, 727, 745, 756, 760, 768, 780, 782, 793, 801], "ζ = 1/4*": [21, 24, 45, 56, 64, 84, 92, 93, 98, 102, 107, 108, 111, 113, 114, 124, 127, 127, 128, 132, 134, 136, 140, 142, 144, 151, 157, 161, 163, 170, 173, 179, 184, 188, 190, 195, 203, 203, 205, 208, 209, 210, 218, 225, 230, 237, 238, 241, 294, 298, 307, 313, 325, 337, 342, 342, 349, 355, 366, 374, 385, 390, 392, 395, 402, 410, 423, 426, 670, 680, 701, 701, 711, 716, 723, 726, 746, 753, 762, 768, 780, 782, 794, 800], "ζ = 1/2": [41, 41, 46, 46, 82, 82, 95, 95, 100, 100, 108, 108, 110, 110, 118, 118, 120, 120, 130, 130, 134, 134, 142, 142, 145, 145, 157, 157, 166, 166, 175, 175, 189, 189, 191, 191, 205, 205, 208, 208, 211, 211, 223, 223, 230, 230, 239, 239, 300, 300, 306, 306, 331, 331, 342, 342, 352, 352, 374, 374, 383, 383, 393, 393, 407, 407, 426, 426, 675, 675, 701, 701, 713, 713, 725, 725, 749, 749, 766, 766, 781, 781, 797, 797]}}, "density_of_states": {"bin_width_cm-1": 50, "percent_of_modes": [1, 11, 17, 17, 12, 2, 8, 9, 5, 0, 0, 0, 0, 4, 7, 6, 2]}, "mean_frequency_cm-1": 313, "mean_frequency_by_element_cm-1": {"Sr": 137, "Ge": 303, "O": 404}, "debye_temperature_of_the_mean_frequency_K": 600, "widest_gap_cm-1": 237, "branch_groups": [{"branches": 48, "range_cm-1": [0, 256], "kinetic_energy_percent": {"Sr": 49, "O": 36, "Ge": 15}}, {"branches": 20, "range_cm-1": [281, 431], "kinetic_energy_percent": {"O": 85, "Ge": 13}}, {"branches": 16, "range_cm-1": [668, 841], "kinetic_energy_percent": {"O": 86, "Ge": 13}}], "zero_point_energy_meV_per_atom": 58.2, "vibrational_free_energy_meV_per_atom": {"50 K": 58, "100 K": 56, "200 K": 43, "298 K": 22, "600 K": -80, "1000 K": -271}, "vibrational_entropy_J_per_K_mol_atoms": {"50 K": 2.0, "100 K": 7.1, "200 K": 16.8, "298 K": 24.2, "600 K": 39.5, "1000 K": 51.7}, "isochoric_heat_capacity_J_per_K_mol_atoms": {"50 K": 4.5, "100 K": 10.7, "200 K": 17.0, "298 K": 20.0, "600 K": 23.3, "1000 K": 24.3}, "isochoric_specific_heat_at_298_K_J_per_g_K": 0.449, "mean_on_site_force_constant_N_per_m": {"Sr": 115, "Ge": 602, "O": 204}, "rms_displacement_along_one_axis_at_298_K_Å": {"Sr": 0.088, "Ge": 0.07, "O": 0.103}, "rms_displacement_along_one_axis_at_0_K_Å": {"Sr": 0.041, "Ge": 0.036, "O": 0.062}, "rms_displacement_by_axis_at_298_K_Å": {"Sr": {"a": 0.093, "b": 0.078, "c": 0.091}, "Ge": {"a": 0.072, "b": 0.067, "c": 0.074}, "O": {"a": 0.104, "b": 0.099, "c": 0.108}}}, "ground_state": {"method": "r²SCAN", "program": "dft", "energy_above_hull_meV_per_atom": 0, "magnetic_order": "none"}, "notes_on_the_results": {"notes": ["The zone's boundary is listed only where a wave doubles the cell. The softest mode there has 57% of its kinetic energy on Sr, 22% on Ge and 22% on O, and moves the atoms mostly along a. O moves furthest."]}, "run_times": {"this_property": ["r²SCAN single point (28 atoms, 32 k-points): 25 s on 4 vCPUs (AMD EPYC).", "r²SCAN single point, 189 runs: from 9 s (28 atoms, 32 k-points) to 35 s (56 atoms, 16 k-points) on 16 vCPUs (AMD EPYC), summing to 68 min.", "r²SCAN DFPT permittivity and Born charges with their ground state (28 atoms, 24 k-points, further k-points of its own for the field's response): 21 s on 16 vCPUs (AMD EPYC).", "phonopy, phonon spectrum and thermal properties from given force constants (28 atoms): 9 s on 4 vCPUs (AMD EPYC).", "phonopy, phonon density of states from given force constants (28 atoms): 4 s on 4 vCPUs (AMD EPYC).", "phonopy, phonon dispersion from given force constants (28 atoms): 2 s on 4 vCPUs (AMD EPYC).", "Together these used 18 vCPU-hours."]}}